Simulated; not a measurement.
{"formula": "LaIrAs", "space_group": "I4_1md", "property": "surface energy and work function", "of": {"face": "(0 0 1)", "terminations": ["La, with As at 1.18 Å beneath it as cut", "Ir, with As at 1.26 Å beneath it as cut"]}, "method": {"name": "r²SCAN on a slab", "program": "dft", "known_error": "In our r²SCAN tests, work functions were 0.2 eV too low on average and up to 0.7 (37 faces of 16 crystals), and five elements' mean surface energies within 21% of measurement; compounds' are untested."}, "notes": ["The surface stress is rough: in our test on one face of a metal, it went from 0.8 to 1.9 N/m with the mesh and the thickness.", "The cut breaks 22.4 La–Ir (3.25 Å), 11.2 La–As (3.31 Å) and 5.6 Ir–As (2.47 Å) bonds per nm², for the two new faces together.", "The slab's two sides differ, so its energy and stress are their means, and any pair of numbers is in the order of the terminations.", "The slab is bare and stoichiometric. A learned potential (PET-OMat) chose its cut and starting positions, from which r²SCAN relaxed it, with its middle held. A reconstruction may have been missed, and no other thickness was tried.", "The values leave out spin–orbit coupling."], "values": {"mean_surface_energy_J_per_m2": 1.47, "work_function_eV": [2.44, 4.66], "mean_tensile_surface_stress_averaged_over_directions_N_per_m": -0.6, "outer_atoms_move_out_from_slab_middle_A": [{"La": -0.37}, {"Ir": -0.3}]}, "structure": {"cell": {"a": 4.225, "c": 14.901}, "sites": [["La", "4a", 0, 0, 0], ["Ir", "4a", 0, 0, 0.4135], ["As", "4a", 0, 0, 0.5792]], "relaxed_in": "r²SCAN", "starting_structure": "a calculated one from the Materials Project", "slab": {"atoms": 12, "thickness_A": 14.9, "surface_cell": {"a": 4.22, "b": 4.22, "gamma": 90.0}}}, "ground_state": {"method": "r²SCAN", "program": "dft", "energy_above_hull_meV_per_atom": 56, "magnetic_order": "none"}, "notes_on_the_results": {"notes": ["Another cut of this face gives 1.47 J/m², as the mean of its two sides."]}, "run_times": {"this_property": ["The learned potential PET-OMat, first guess at the structure, which DFT may not use (6 atoms): 9 s on 4 vCPUs (Intel Xeon).", "The learned potential PET-OMat, screening and relaxations of candidate slabs, 3 runs (at most 112 atoms): from 24 s (1 face) to 2.2 min (12 faces) on 16 vCPUs (AMD EPYC), summing to 3.2 min.", "r²SCAN relaxation in a fixed cell, 4 runs (cell with vacuum): from 24 s (12 atoms, 81 k-points, 5 steps) to 2.0 min (24 atoms, 45 k-points, 8 steps) on 16 vCPUs (AMD EPYC), summing to 5.0 min.", "r²SCAN single point, 5 runs: from 20 s (12 atoms, 169 k-points, cell with vacuum) to 97 s (24 atoms, 91 k-points, cell with vacuum) on 16 vCPUs (AMD EPYC), summing to 4.7 min.", "r²SCAN single point, 3 runs (6 atoms): from 94 s (1,521 k-points) to 2.7 min (1,680 k-points) on 4 vCPUs (AMD EPYC), summing to 6.7 min.", "Together these used 3.9 vCPU-hours.", "These runs were for 4 cuts of its faces together."]}}